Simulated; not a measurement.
{"formula": "Ba3Ag3Al8", "space_group": "Immm", "property": "optical response and colour of a metal", "method": {"name": "r²SCAN", "program": "dft", "known_error": "In our tests on 21 metals, its reflectance near 633 nm missed the measured one by 4 percentage points in the median, but by 19 to 28 in copper, TiN and AuAl₂, and in an earlier test by 38 in VN."}, "notes": ["The spectrum is that of independent particles, without local fields or spin–orbit coupling. The free electrons' damping isn't calculated, but taken as 0.1 eV. The transitions between bands are smeared by 0.1 eV, and their lifetimes, which would smooth peaks and dips, are left out.", "A reflectance is a flat surface's at normal incidence, and the colour is that of its mirror reflection in daylight. They and ε are means over polarisations. The film is free-standing and has that mean ε, and the sunlight is AM1.5G. The sphere is far smaller than the wavelength, and a value for a range is a mean over photon energy. The dip is the lowest clear local minimum from 390 to 750 nm, and its place is only rough.", "r²SCAN puts the filled d bands of Ag too high, so any transitions from them begin too low, in a true metal by some tenths of an eV.", "The lowest plasmon is taken as the first energy at which ε₁ rises through zero with an ε₂ under 2, or under 5 if that zero is sharp. The strongest peak of energy loss can lie far higher. Over 8 eV ε₁ often grazes zero, so the plasmon can be many eV wide, and another zero could have counted. Its energy hasn't been tested against measurement."], "structure": {"cell": {"a": 4.459, "b": 11.972, "c": 12.932}, "sites": [["Ba", "2a", 0, 0, 0], ["Ba", "4i", 0, 0, 0.2958], ["Ag", "2d", 0.5, 0, 0.5], ["Ag", "4h", 0, 0.2317, 0.5], ["Al", "8l", 0, 0.3013, 0.1075], ["Al", "8l", 0, 0.3094, 0.3122]], "relaxed_in": "r²SCAN", "starting_structure": "a calculated one from the Alexandria database"}, "values": {"unscreened_plasma_energy_of_free_electrons_eV": 3.02, "least_unscreened_plasma_energy_over_polarisations_eV": 2.88, "polarisation_of_plasmon_and_onset": "along c", "lowest_plasmon_eV": 10.39, "interband_onset_eV": null, "reflectance_percent": {"450 nm": 59, "550 nm": 54, "633 nm": 55, "650 nm": 54}, "permittivity_at_633_nm": {"ε1": 0.33, "ε2": 23}, "dip_in_reflectance": {"wavelength_nm": 700, "reflectance_percent": 53}, "interband_ε2": {"0.5 eV": 61, "0.75 eV": 39, "1 eV": 25, "1.25 eV": 25, "1.5 eV": 24, "2 eV": 23, "3 eV": 13, "5 eV": 5.0}, "colour_CIELAB": {"L*": 79, "a*": 2, "b*": -3, "C*": 4}, "sunlight_absorbed_by_an_opaque_piece_percent": 43, "daylight_through_a_10_nm_film_percent": 21, "width_of_hyperbolic_range_eV": 0.0, "absorption_of_a_small_sphere_in_water_um2_per_um3": {"400 to 700 nm": 14, "700 to 1350 nm": 6.0}, "mean_interband_ε2_from_800_to_2500_nm": 33}, "ground_state": {"method": "r²SCAN", "program": "dft", "energy_above_hull_meV_per_atom": 79, "magnetic_order": "none"}, "notes_on_the_results": {"notes": ["The free electrons' plasma energy is 3.02 eV (3.0 along a, 2.9 along b and 3.2 along c). The plasmon is given for light polarised along c, where the crystal conducts best. With the transitions between bands, the lowest plasmon lies at 10.39 eV, where that polarisation's ε₁ rises through zero and ε₂, with the free electrons' part, is 0.73.", "For light polarised along c, the ε₂ of the transitions between bands is already over 1 at 0.3 eV, the lowest energy that is looked at, so no onset is given. A clear window, in which it stays under 1 just above the plasmon, is looked for only where the plasmon lies under 5 eV.", "At 633 nm, by axis, ε is 3.6 + 29i along a, 5.1 + 13i along b and −7.8 + 26i along c. Depending on the polarisation, it reflects 58% along a, 42% along b and 64% along c, a contrast of 22 points.", "The absorption of a small sphere of it in water has no strong, clear peak between 0.5 and 5 eV, but rises to 125 μm² per μm³ by 5 eV. The sphere's plasmon needs ε₁ near −3.5 and a small ε₂.", "From 0.76 eV to 2.65 eV, ε₁ is negative for one polarisation and positive for another. But to count as hyperbolic it has to be larger in size than ε₂ in both, and no such range is 0.05 eV wide. Within that stretch it comes nearest at 1.04 eV, where ε is 8.2 + 22i along a, −6.6 + 17i along b and −1.9 + 38i along c."]}, "run_times": {"this_property": ["r²SCAN single point with independent-particle optics (14 atoms, 180 k-points, 90-point k-mesh for the optics, 168 bands, k·p interpolation between the k-points): 3.3 min on 4 vCPUs (Intel Xeon)."]}}